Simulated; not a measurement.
{"formula": "Rb2RuI2Cl4", "space_group": "C2/m", "property": "band gap", "method": {"name": "HSE06, without phonons or spin–orbit coupling", "program": "dft", "known_error": "In our one test on a magnet of a 4d or 5d metal HSE06's gap was about 2 eV wider than the measured one, and in 44 magnetic insulators of 3d metals it missed by 0.7 eV on average."}, "notes": ["Whether the gap is direct is judged in the zone of the magnetic cell, which is twice as large as the crystal's primitive cell and folds its bands.", "Spin–orbit coupling, which is left out, may narrow this gap.", "In our tests on 207 iodides, it took 0.2 eV off the gap in the median, and up to 0.5.", "HSE06 with spin–orbit coupling isn't set up here for magnets.", "The remaining notes are on the crystal's structure and ground state.", "The ground state's two gaps alone don't show whether spin–orbit coupling has inverted the bands.", "The magnetic orders were compared without spin–orbit coupling, which is strong on Ru, and can change which is lowest.", "r²SCAN+rVV10 can choose the wrong magnetic order, or give one to a crystal that really has none."], "caution": "The crystal's structure or ground state is in some doubt; see the notes after the results.", "values": {"band_gap_eV": 1.39, "gap_type": "indirect", "least_direct_gap_eV": 1.51, "band_gap_with_spin_orbit_eV": null}, "structure": {"cell": {"a": 12.399, "b": 7.442, "c": 7.506, "beta": 126.48}, "sites": [["Rb", "4i", 0.2519, 0, 0.7718], ["Ru", "2a", 0, 0, 0], ["I", "4i", 0.2698, 0, 0.3007], ["Cl", "8j", 0.0157, 0.223, 0.7965]], "relaxed_in": "r²SCAN+rVV10", "starting_structure": "a calculated one from the Alexandria database"}, "ground_state": {"method": "r²SCAN+rVV10", "program": "dft", "energy_above_hull_meV_per_atom": 25, "band_gap_eV": 0.24, "band_gap_with_spin_orbit_eV": 0.16, "magnetic_order": "antiferromagnetic", "kind_of_order_is_decided_in_this_method": false}, "notes_on_the_results": {"notes": ["The remaining notes are on the crystal's structure and ground state.", "The crystal's relaxation began in space group I4/mmm with 9 atoms in the primitive cell, and didn't keep that symmetry.", "The magnetic order is undecided, since the lowest states are too close to rank with confidence."]}, "run_times": {"this_property": ["HSE06 single point with band energies (18 atoms, 18 k-points, bands at 4 k-points, spin-polarised): 2.1 min on 16 vCPUs (Intel Xeon)."]}}